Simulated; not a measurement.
{"series": "S_i in monolayer WS₂", "what_changes": "the biaxial strain", "about": "These values are gathered from the members' own records, and the series may have further members that aren't given here. A pair of members is compared in the methods that have both. The methods disagree on it if two put it in opposite orders, each by more than any stated margin, and it's otherwise too close to tell if one is within that margin. Signs are counted likewise. A percentage is null where the mean size is within the margin. Agreement between methods doesn't show that they're right.", "quantities": [{"quantity": "the neutral defect's formation energy, with every element from its own phase, in eV", "methods_and_checks": ["Plane-wave DFT, of single defects or pairs in free-standing monolayers, in cells of 72 to 252 sites at Γ, with no spin–orbit coupling. Each charge's lowest shape and spin was searched for, and charged cells are corrected to a lone defect. HSE06, r²SCAN+rVV10 and rev-vdW-DF2 are relaxed on their own lattices. The screened hybrid, whose exact exchange follows the sheet's screening, is a single point on HSE06's structure. X_Y is X on a site of Y, v a vacancy, ad an adatom and i an interstitial. The levels missed their lab check, by about 15% of the gap against 12 that were measured on substrates, and ordered those no better than chance. HSE06's type of doping was right in 24 of 26 cases. No formation energy was checked against a measurement."], "members": [{"member": "-2%", "note": "At the charge 0 the same atoms were 7.0 eV lower as another defect, in HSE06, which isn't counted.", "HSE06": 8.28, "r²SCAN+rVV10": 8.05, "rev-vdW-DF2": 7.61}, {"member": "0%", "note": "At the charge 0 the same atoms were 5.7 eV lower as another defect, in HSE06, which isn't counted.", "HSE06": 7.04, "r²SCAN+rVV10": 6.86, "rev-vdW-DF2": 6.48}, {"member": "+2%", "note": "At the charge 0 the same atoms were 4.6 eV lower as another defect, in HSE06, which isn't counted.", "HSE06": 5.88, "r²SCAN+rVV10": 5.73, "rev-vdW-DF2": 5.41}, {"member": "+4%", "note": "At the charge 0 the same atoms were 3.6 eV lower as another defect, in HSE06, which isn't counted.", "HSE06": 4.8, "r²SCAN+rVV10": 4.67, "rev-vdW-DF2": 4.41}], "agreement": {"margin": 0.1, "all methods": {"on_each_member's_sign": {"agree": 4, "disagree": 0}, "on_each_pair's_order": {"agree": 6, "disagree": 0}}, "r²SCAN+rVV10 against HSE06": {"on_each_member's_sign": {"agree": 4, "disagree": 0}, "on_each_pair's_order": {"agree": 6, "disagree": 0}, "mean_difference": -0.172, "mean_absolute_difference_as_percent_of_the_mean_size": 2.7, "mean_absolute_difference_in_changes_between_members_as_percent_of_their_mean_size": 2.8}, "rev-vdW-DF2 against HSE06": {"on_each_member's_sign": {"agree": 4, "disagree": 0}, "on_each_pair's_order": {"agree": 6, "disagree": 0}, "mean_difference": -0.522, "mean_absolute_difference_as_percent_of_the_mean_size": 8.0, "mean_absolute_difference_in_changes_between_members_as_percent_of_their_mean_size": 8.0}}}, {"quantity": "the (+1/0) level, in eV above the middle of each method's own gap", "methods_and_checks": ["Plane-wave DFT, of single defects or pairs in free-standing monolayers, in cells of 72 to 252 sites at Γ, with no spin–orbit coupling. Each charge's lowest shape and spin was searched for, and charged cells are corrected to a lone defect. HSE06, r²SCAN+rVV10 and rev-vdW-DF2 are relaxed on their own lattices. The screened hybrid, whose exact exchange follows the sheet's screening, is a single point on HSE06's structure. X_Y is X on a site of Y, v a vacancy, ad an adatom and i an interstitial. The levels missed their lab check, by about 15% of the gap against 12 that were measured on substrates, and ordered those no better than chance. HSE06's type of doping was right in 24 of 26 cases. No formation energy was checked against a measurement."], "members": [{"member": "-2%", "note": "HSE06's gap is 2.55 eV. At the charge +1 the same atoms were 4.0 eV lower as another defect, in r²SCAN+rVV10's rough search, which isn't counted. At the charge 0 the same atoms were 7.0 eV lower as another defect, in HSE06, which isn't counted.", "HSE06": -0.74, "screened hybrid": -0.65, "r²SCAN+rVV10": -0.65, "rev-vdW-DF2": -0.72}, {"member": "0%", "note": "HSE06's gap is 2.36 eV. At the charge +1 the same atoms were 3.4 eV lower as another defect, in r²SCAN+rVV10's rough search, which isn't counted. At the charge 0 the same atoms were 5.7 eV lower as another defect, in HSE06, which isn't counted.", "HSE06": -0.69, "screened hybrid": -0.62, "r²SCAN+rVV10": -0.63, "rev-vdW-DF2": -0.75}, {"member": "+2%", "note": "HSE06's gap is 1.87 eV. At the charge +1 the same atoms were 2.6 eV lower as another defect, in r²SCAN+rVV10's rough search, which isn't counted. At the charge 0 the same atoms were 4.6 eV lower as another defect, in HSE06, which isn't counted.", "HSE06": -0.66, "screened hybrid": -0.6, "r²SCAN+rVV10": -0.65, "rev-vdW-DF2": -0.72}, {"member": "+4%", "note": "HSE06's gap is 1.38 eV. At the charge +1 the same atoms were 2.1 eV lower as another defect, in r²SCAN+rVV10's rough search, which isn't counted. At the charge 0 the same atoms were 3.6 eV lower as another defect, in HSE06, which isn't counted. This interstitial is highly metastable, and pushes one of the host's atoms off its site at only some charges. Each form is the lowest that stayed inside the sheet, so its levels and its stable and mid-gap charges may join different centres, and depend on which forms count.", "HSE06": -0.67, "screened hybrid": -0.63, "r²SCAN+rVV10": -0.67, "rev-vdW-DF2": -0.73}], "agreement": {"margin": 0.1, "all methods": {"on_each_member's_sign": {"agree": 4, "disagree": 0}, "on_each_pair's_order": {"agree": 0, "disagree": 0, "too_close_to_tell": 6}}, "screened hybrid against HSE06": {"on_each_member's_sign": {"agree": 4, "disagree": 0}, "on_each_pair's_order": {"agree": 0, "disagree": 0, "too_close_to_tell": 6}, "mean_difference": 0.065, "mean_absolute_difference_as_percent_of_the_mean_size": 9.4, "mean_absolute_difference_in_changes_between_members_as_percent_of_their_mean_size": null}, "r²SCAN+rVV10 against HSE06": {"on_each_member's_sign": {"agree": 4, "disagree": 0}, "on_each_pair's_order": {"agree": 0, "disagree": 0, "too_close_to_tell": 6}, "mean_difference": 0.04, "mean_absolute_difference_as_percent_of_the_mean_size": 5.8, "mean_absolute_difference_in_changes_between_members_as_percent_of_their_mean_size": null}, "rev-vdW-DF2 against HSE06": {"on_each_member's_sign": {"agree": 4, "disagree": 0}, "on_each_pair's_order": {"agree": 0, "disagree": 0, "too_close_to_tell": 6}, "mean_difference": -0.04, "mean_absolute_difference_as_percent_of_the_mean_size": 7.2, "mean_absolute_difference_in_changes_between_members_as_percent_of_their_mean_size": null}}}, {"quantity": "the (0/-1) level, in eV above the middle of each method's own gap", "methods_and_checks": ["Plane-wave DFT, of single defects or pairs in free-standing monolayers, in cells of 72 to 252 sites at Γ, with no spin–orbit coupling. Each charge's lowest shape and spin was searched for, and charged cells are corrected to a lone defect. HSE06, r²SCAN+rVV10 and rev-vdW-DF2 are relaxed on their own lattices. The screened hybrid, whose exact exchange follows the sheet's screening, is a single point on HSE06's structure. X_Y is X on a site of Y, v a vacancy, ad an adatom and i an interstitial. The levels missed their lab check, by about 15% of the gap against 12 that were measured on substrates, and ordered those no better than chance. HSE06's type of doping was right in 24 of 26 cases. No formation energy was checked against a measurement."], "members": [{"member": "-2%", "note": "HSE06's gap is 2.55 eV. At the charge -1, r²SCAN+rVV10 has another shape or spin than HSE06, and rev-vdW-DF2 starts from that. At the charge 0 the same atoms were 7.0 eV lower as another defect, in HSE06, which isn't counted. At the charge -1 the same atoms were 6.5 eV lower as another defect, in HSE06, which isn't counted.", "HSE06": 0.92, "screened hybrid": 0.81, "r²SCAN+rVV10": 0.83}, {"member": "0%", "note": "HSE06's gap is 2.36 eV. At the charge 0 the same atoms were 5.7 eV lower as another defect, in HSE06, which isn't counted. At the charge -1 the same atoms were 5.4 eV lower as another defect, in HSE06, which isn't counted.", "HSE06": 1.22, "screened hybrid": 1.12, "r²SCAN+rVV10": 1.14, "rev-vdW-DF2": 1.26}, {"member": "+2%", "note": "HSE06's gap is 1.87 eV. At the charge -1 the carrier is lower when spread over the cell in HSE06 and r²SCAN+rVV10, where a higher state that holds it is counted. At the charge 0 the same atoms were 4.6 eV lower as another defect, in HSE06, which isn't counted. At the charge -1 the same atoms were 3.1 eV lower as another defect, in r²SCAN+rVV10's rough search, which isn't counted. In HSE06 the charge -1 is never the lowest (negative U).", "HSE06": 1.44, "screened hybrid": 1.37, "r²SCAN+rVV10": 1.25, "rev-vdW-DF2": 1.28}, {"member": "+4%", "note": "HSE06's gap is 1.38 eV. At the charge -1 the carrier is lower when spread over the cell in HSE06 and r²SCAN+rVV10, where a higher state that holds it is counted. At the charge 0 the same atoms were 3.6 eV lower as another defect, in HSE06, which isn't counted. At the charge -1 the same atoms were 2.7 eV lower as another defect, in r²SCAN+rVV10's rough search, which isn't counted. In HSE06 the charge -1 is never the lowest (negative U). This interstitial is highly metastable, and pushes one of the host's atoms off its site at only some charges. Each form is the lowest that stayed inside the sheet, so its levels and its stable and mid-gap charges may join different centres, and depend on which forms count.", "HSE06": 1.18, "screened hybrid": 1.13, "r²SCAN+rVV10": 1.02, "rev-vdW-DF2": 1.06}], "agreement": {"margin": 0.1, "all methods": {"on_each_member's_sign": {"agree": 4, "disagree": 0}, "on_each_pair's_order": {"agree": 4, "disagree": 0, "too_close_to_tell": 2}}, "screened hybrid against HSE06": {"on_each_member's_sign": {"agree": 4, "disagree": 0}, "on_each_pair's_order": {"agree": 5, "disagree": 0, "too_close_to_tell": 1}, "mean_difference": -0.0825, "mean_absolute_difference_as_percent_of_the_mean_size": 6.9, "mean_absolute_difference_in_changes_between_members_as_percent_of_their_mean_size": 13.1}, "r²SCAN+rVV10 against HSE06": {"on_each_member's_sign": {"agree": 4, "disagree": 0}, "on_each_pair's_order": {"agree": 5, "disagree": 0, "too_close_to_tell": 1}, "mean_difference": -0.13, "mean_absolute_difference_as_percent_of_the_mean_size": 10.9, "mean_absolute_difference_in_changes_between_members_as_percent_of_their_mean_size": 25.0}, "rev-vdW-DF2 against HSE06": {"on_each_member's_sign": {"agree": 3, "disagree": 0}, "on_each_pair's_order": {"agree": 1, "disagree": 0, "too_close_to_tell": 2}, "mean_difference": -0.08, "mean_absolute_difference_as_percent_of_the_mean_size": 8.3, "mean_absolute_difference_in_changes_between_members_as_percent_of_their_mean_size": 76.9}}}]}